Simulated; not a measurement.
{"formula": "CaPtAuSb2", "space_group": "P2_1/m", "property": "optical response and colour of a metal", "method": {"name": "r²SCAN", "program": "dft", "known_error": "In our tests on 21 metals, its reflectance near 633 nm missed the measured one by 4 percentage points in the median, but by 19 to 28 in copper, TiN and AuAl₂, and in an earlier test by 38 in VN."}, "notes": ["The spectrum is that of independent particles, without local fields or spin–orbit coupling. The free electrons' damping isn't calculated, but taken as 0.1 eV. The transitions between bands are smeared by 0.1 eV, and their lifetimes, which would smooth peaks and dips, are left out.", "A reflectance is a flat surface's at normal incidence, and the colour is that of its mirror reflection in daylight. They and ε are means over polarisations. The film is free-standing and has that mean ε, and the sunlight is AM1.5G. The sphere is far smaller than the wavelength, and a value for a range is a mean over photon energy.", "r²SCAN puts the filled d bands of Au too high, so any transitions from them begin too low, in a true metal by some tenths of an eV.", "The lowest plasmon is taken as the first energy at which ε₁ rises through zero with an ε₂ under 2, or under 5 if that zero is sharp. The strongest peak of energy loss can lie far higher. Over 8 eV ε₁ often grazes zero, so the plasmon can be many eV wide, and another zero could have counted. Its energy hasn't been tested against measurement."], "values": {"unscreened_plasma_energy_of_free_electrons_eV": 3.55, "least_unscreened_plasma_energy_over_polarisations_eV": 2.56, "polarisation_of_plasmon_and_onset": "in the direction in which the crystal conducts best", "lowest_plasmon_eV": 12.79, "interband_onset_eV": null, "reflectance_percent": {"450 nm": 45, "550 nm": 45, "633 nm": 47, "650 nm": 48}, "permittivity_at_633_nm": {"ε1": 0.23, "ε2": 14}, "interband_ε2": {"0.5 eV": 64, "0.75 eV": 53, "1 eV": 32, "1.25 eV": 21, "1.5 eV": 14, "2 eV": 13, "3 eV": 12, "5 eV": 6.6}, "colour_CIELAB": {"L*": 73, "a*": 0, "b*": 0, "C*": 1}, "sunlight_absorbed_by_an_opaque_piece_percent": 45, "daylight_through_a_10_nm_film_percent": 32, "width_of_hyperbolic_range_eV": 0.0, "absorption_of_a_small_sphere_in_water_um2_per_um3": {"400 to 700 nm": 17, "700 to 1350 nm": 7.6}, "mean_interband_ε2_from_800_to_2500_nm": 35}, "structure": {"cell": {"a": 4.83, "b": 4.564, "c": 10.752, "beta": 90.99}, "sites": [["Ca", "2e", 0.1939, 0.25, 0.2459], ["Pt", "2e", 0.2503, 0.25, 0.6212], ["Au", "2e", 0.8157, 0.25, -0.0013], ["Sb", "2e", 0.3189, 0.25, 0.862], ["Sb", "2e", 0.7485, 0.25, 0.5086]], "relaxed_in": "r²SCAN", "starting_structure": "a calculated one from the Open Quantum Materials Database"}, "ground_state": {"method": "r²SCAN", "program": "dft", "energy_above_hull_meV_per_atom": 110, "magnetic_order": "none"}, "notes_on_the_results": {"notes": ["The free electrons' plasma energy is 3.55 eV (4.5 along b, 3.3 nearly perpendicular to the bc plane and 2.6 at 3° from c). The plasmon is given for light polarised in the direction in which the crystal conducts best. That polarisation's ε₁ first rises through zero at 1.63 eV, but with an ε₂ of 14 that is too damped to count as a plasmon. The lowest zero that is sharp, or has little loss, is the plasmon at 12.79 eV.", "For light polarised in the direction in which the crystal conducts best, the ε₂ of the transitions between bands is already over 1 at 0.3 eV, the lowest energy that is looked at, so no onset is given. A clear window, in which it stays under 1 just above the plasmon, is looked for only where the plasmon lies under 5 eV.", "At 633 nm, by axis, ε is −0.37 + 16i at 20° from a, −0.10 + 12i along b and 1.2 + 13i at 19° from c. Depending on the polarisation, the reflectance runs from 44 to 51%, a contrast of 7 points.", "The absorption of a small sphere of it in water has no strong, clear peak between 0.5 and 5 eV, but rises to 66 μm² per μm³ by 5 eV. The sphere's plasmon needs ε₁ near −3.5 and a small ε₂.", "From 2.17 eV to 3.51 eV, ε₁ is negative for one polarisation and positive for another, and that is the widest of several such stretches. But to count as hyperbolic it has to be larger in size than ε₂ in both, and no such range is 0.05 eV wide. Within that stretch it comes nearest at 3.25 eV, where ε is −2.5 + 12i at 8° from a and 2.6 + 13i along b."]}, "run_times": {"this_property": ["r²SCAN single point with independent-particle optics (10 atoms, 252 k-points, 126-point k-mesh for the optics, 165 bands, k·p interpolation between the k-points): 64 s on 16 vCPUs (Intel Xeon)."]}}